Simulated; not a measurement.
{"formula": "Sc3FeAl3Sn2", "space_group": "P-62m", "property": "Bader charges", "method": {"name": "r²SCAN, with Bader's analysis of the density", "program": "our DFT code", "known_error": "In our tests on over 100 crystals, our DFT code's and VASP's mean charges of an element differed by 0.01 e in the median, and by about 0.3 e at most, in perchlorates, where our DFT code's match a calculation with all the electrons."}, "notes": ["A Bader charge is not an oxidation state: in a salt it's usually smaller, and in an alloy it also counts how the atoms share the space.", "Our own script averages the atoms' charges, and gives any maximum of the density on a bond between two like atoms of a non-metal or metalloid to those atoms.", "Electrons between the atoms, as in an electride, count as an atom's unless the density has a maximum there.", "The values leave out spin–orbit coupling.", "The remaining notes are on the crystal's structure and ground state.", "r²SCAN puts the magnetic metals Cr, Fe and Co too low in energy beside many of their compounds, so one that has been made can seem unstable, most of all where that element is among its competing phases.", "r²SCAN can give a metal moments that are too large, or that the real one lacks, and can choose the wrong order."], "values": {"mean_charges_e": {"Sc": 1.48, "Fe": -2.84, "Al": 0.88, "Sn": -2.12}, "mean_basin_volumes_Å3": {"Sc": 12.2, "Fe": 26.7, "Al": 13.1, "Sn": 35.3}}, "structure": {"cell": {"a": 6.991, "c": 4.092}, "sites": [["Sc", "3f", 0.3812, 0, 0], ["Fe", "1a", 0, 0, 0], ["Al", "3g", 0.7799, 0, 0.5], ["Sn", "2d", "1/3", "2/3", 0.5]], "relaxed_in": "r²SCAN", "starting_structure": "a calculated one from the Alexandria database"}, "ground_state": {"method": "r²SCAN", "program": "our DFT code", "energy_above_hull_meV_per_atom": 48, "magnetic_order": "antiferromagnetic"}, "run_times": {"this_property": ["Our DFT code, r²SCAN single point with Bader charges (18 atoms, 256 k-points, spin-polarised): 98 s on 16 vCPUs (AMD EPYC)."]}}